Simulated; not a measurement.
{"formula": "InZr3F15", "space_group": "R-3c", "property": "orbital make-up of the electronic states", "method": {"name": "r²SCAN, with Löwdin's projections of the states", "program": "our DFT code", "known_error": "In our tests on 61 crystals, our DFT code and VASP agreed within 0.05 eV on a centre and 1 point on a share nine times in ten, but another choice of orbitals often changes a share by 10 to 60% of itself, and typically moves a centre by 0.1 eV, or by 0.3 for an early metal's d and 0.7 for a metal's p."}, "notes": ["Our DFT code projects the states on free atoms' orbitals, made orthogonal by Löwdin's method, and our own script averages over energy, so counts and shares are approximate.", "A shell's centre is the mean energy of the middle 80% of its filled states, over all its element's atoms, and its marks are the means around their 10% and 90% points. Its count includes its share of the bonds, so a formally empty shell has one too.", "What a shell has below the lowest energy that is counted, as in the 2s bands of N, O and F, is left out, so its count can be short.", "Energies are from the valence-band top, and states are counted down to −12 eV, or −17 for In 5s. A shell may have gaps between its marks, so its centre is a mean and needn't be a level. Weight in a distant band can pull a mark far out, and the centre too.", "The shares of the highest filled and the lowest empty state are means over any states that are degenerate with them. Those within 0.3 eV can differ, since a flatter band nearby can outweigh that state.", "The rest of the states lies in shells that aren't named, such as most elements' outer s, or in no orbital, as between the atoms. Most metals' empty p shells aren't projected on, so their neighbours' counts and shares take in part of that weight.", "These states are calculated without spin–orbit coupling, which would split In 5p.", "The remaining notes are on the crystal's structure and ground state.", "The gap of a halide in r²SCAN is typically 25 to 35% too narrow, by our tests."], "values": {"filled_shells": {"In 5s": {"electrons_per_atom": 0.4, "centre_eV": -4.4, "lower_mark_eV": -4.6, "upper_mark_eV": -2.8}, "In 5p": {"electrons_per_atom": 0.5, "centre_eV": -2.61, "lower_mark_eV": -3.6, "upper_mark_eV": -1.1}, "Zr 4d": {"electrons_per_atom": 1.4, "centre_eV": -3.23, "lower_mark_eV": -4.1, "upper_mark_eV": -1.7}, "F 2p": {"electrons_per_atom": 5.6, "centre_eV": -1.69, "lower_mark_eV": -3.6, "upper_mark_eV": -0.3}}, "shares_within_0.3_eV_of_the_valence_band_top_percent": {"F 2p": 99, "the rest": 1}, "shares_within_0.3_eV_of_the_conduction_band_bottom_percent": {"Zr 4d": 87, "F 2p": 10, "In 5s": 1, "the rest": 2}, "shares_of_the_highest_filled_state_percent": {"F 2p": 99, "the rest": 1}, "shares_of_the_lowest_empty_state_percent": {"Zr 4d": 88, "F 2p": 10, "the rest": 2}}, "structure": {"cell": {"a": 12.125, "c": 11.135}, "sites": [["In", "6a", 0, 0, 0.25], ["Zr", "18e", 0.4304, 0, 0.25], ["F", "18e", 0.7119, 0, 0.25], ["F", "36f", 0.0513, 0.4753, 0.6236], ["F", "36f", 0.0761, 0.1593, 0.1393]], "relaxed_in": "r²SCAN", "starting_structure": "a calculated one from the Materials Project"}, "ground_state": {"method": "r²SCAN", "program": "our DFT code", "energy_above_hull_meV_per_atom": 0, "magnetic_order": "none"}, "run_times": {"this_property": ["Our DFT code, r²SCAN single point with density of states (38 atoms, 4×4×4 k-mesh, 8×8×8 k-mesh for the density of states): 47 s on 16 vCPUs (AMD EPYC)."]}}